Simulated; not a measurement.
{"formula": "Zr2AlAs", "space_group": "Amm2", "property": "Bader charges", "method": {"name": "r²SCAN, with Bader's analysis of the density", "program": "our DFT code", "known_error": "In our tests on over 100 crystals, our DFT code's and VASP's mean charges of an element differed by 0.01 e in the median, and by about 0.3 e at most, in perchlorates, where our DFT code's match a calculation with all the electrons."}, "notes": ["Sites are numbered by element in the order of the structure's list, and are given only where an element's atoms differ by 0.05 e or more.", "A Bader charge is not an oxidation state: in a salt it's usually smaller, and in an alloy it also counts how the atoms share the space.", "Our own script averages the atoms' charges, and gives any maximum of the density on a bond between two like atoms of a non-metal or metalloid to those atoms.", "Electrons between the atoms, as in an electride, count as an atom's unless the density has a maximum there."], "structure": {"cell": {"a": 3.893, "b": 3.798, "c": 10.214}, "sites": [["Zr", "2a", 0, 0, 0], ["Zr", "2b", 0.5, 0, 0.2941], ["Al", "2a", 0, 0, 0.7327], ["As", "2b", 0.5, 0, 0.5692]], "relaxed_in": "r²SCAN", "starting_structure": "a calculated one from the Alexandria database"}, "values": {"mean_charges_e": {"Zr": 1.12, "Al": -0.17, "As": -2.08}, "charges_of_unlike_sites_e": {"Zr1": 1.19, "Zr2": 1.06}, "mean_basin_volumes_Å3": {"Zr": 16.8, "Al": 16.5, "As": 25.4}}, "ground_state": {"method": "r²SCAN", "program": "our DFT code", "energy_above_hull_meV_per_atom": 93, "magnetic_order": "none"}, "run_times": {"this_property": ["Our DFT code, r²SCAN single point with Bader charges (4 atoms, 2,880 k-points): 36 s on 4 vCPUs (AMD EPYC)."]}}